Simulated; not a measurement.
{"formula": "Bi3Ga5O12", "space_group": "Ia-3d", "property": "point defect", "of": {"defect": "Si on Ga's site", "site": ["Ga", "24d", 0.375, 0, 0.25]}, "method": {"name": "r²SCAN supercell at one k-point, searched from several starting structures in PBEsol, corrected for its size, and set against HSE06's band edges", "program": "VASP 6.6.1, with our DFT code for the band edges and the permittivity, and pydefect 0.10.1 for the correction"}, "notes": ["Charges from +1 to −1 were calculated, in a supercell of 80 atoms whose images lie 10.9 Å apart. There, at one mean-value k-point, away from Γ, VASP relaxed twelve defect structures with PBEsol, and then, with r²SCAN, the best at each charge that the defect held. A relaxation stops, often at its first step in the second functional, once it is predicted to gain under 4 meV more in the first or 8 meV in the second, and that gain is counted. One that runs out of steps may have up to 50 meV left. The size correction (after Kumagai and Oba) uses a static permittivity of 54. Of two sites it is on the one that is lowest at a charge of +1, by 0.83 eV in PBEsol. Its other charges were started only there, and on another site its levels may differ.", "Only the nearest neighbours are listed, so longer bonds may be left out. In such a compound of Bi, HSE06's gap may be too wide as well as too narrow, and the levels' depths err with it. The edges' error also passes into the formation energies of charged states, and of those with a shallow or localised carrier.", "The remaining notes are on the crystal's structure and ground state.", "With spin–orbit coupling a gap in r²SCAN is usually too narrow, so it needn't be nearer the real one than the gap without."], "caution": "Some of these results are doubtful; see the notes after them.", "structure": {"cell": {"a": 12.534}, "sites": [["Bi", "24c", 0.125, 0, 0.25], ["Ga", "16a", 0, 0, 0], ["Ga", "24d", 0.375, 0, 0.25], ["O", "96h", 0.0311, 0.0514, 0.6478]], "relaxed_in": "r²SCAN", "starting_structure": "a calculated one from the Alexandria database"}, "values": {"host_band_gap_eV": 4.41, "stable_charges": [1, 0], "further_charges_may_be_stable": true, "transition_levels": [{"charges": "+1/0", "above_valence_band_eV": null, "below_conduction_band_eV": null}], "formation_energy_with_fermi_level_at_valence_band_top_eV": {"+1": -1.36, "0": null, "-1": 7.45}, "formation_energy_with_fermi_level_in_mid_gap_eV": 0.84, "growth_for_these_energies": {"favours_the_defect": "most", "chemical_potentials_from_elements_at_0_K_eV": {"Si": -5.67, "Ga": -2.09}, "in_equilibrium_with": ["the phases into which the crystal would decompose, in its place", "elemental Bi", "solid Bi₂O₃ from the Materials Project", "solid Bi₂Ga₄O₉ from the Materials Project", "solid Bi₁₂SiO₂₀ from the Materials Project"]}, "unpaired_electrons": {"+1": 0, "0": 1}}, "ground_state": {"method": "r²SCAN", "program": "our DFT code", "energy_above_hull_meV_per_atom": 25, "magnetic_order": "none"}, "notes_on_the_results": {"notes": ["Aligned by the mean electrostatic potential, HSE06's valence-band top lies 0.55 eV below r²SCAN's, and its conduction-band bottom 0.21 eV above r²SCAN's, whose gap is 3.65 eV with the supercell's settings. These values leave out spin–orbit coupling, which narrows the ground state's gap by 0.59 eV. Unless it is said below, a deep level stays put while those edges move, so its depth changes by that edge's shift.", "It isn't known whether the defect can turn negative.", "At a charge of +1, it has 4 O at 1.65 Å, where Ga had 4 O at 1.86 Å. At a charge of 0 the defect has the localised electron. It is shared by two Bi, which close from 3.91 to 3.48 Å and hold 38% and 16% of its orbital.", "At a charge of −1 it or the atoms near it can rearrange, but the best such structure that was found misses being stable by 0.51 eV where it comes nearest: it has 3 O at 1.67 Å, where Ga had 4 O at 1.86 Å (of which 1 O is now 3.09 Å away), and lies 1.0 Å off the site.", "These energies put the crystal 25 meV per atom above its competing phases of other formulas, which is within the functional's error, so it is taken as level with them, which narrows the chemical potentials' range or fixes them.", "The following capture's numbers are only for information, and aren't settled, since the energy of one of its two charges isn't. At a charge of 0 the defect can capture a hole from the valence-band top, which frees 3.89 eV. The atoms then move, by 5.4 amu^½ Å in mass-weighted distance, and give 1.28 eV to phonons, so the emission peaks at 2.61 eV. Of that relaxation, 0.33 eV is the correction for the cell's size, mostly for the ions' polarisation beyond it. The motion and its forces are only those within the cell. By the forces that set off that motion, the phonons' mean energy is 41 meV, and so the Huang–Rhys factor is 31. That makes the band 0.54 eV wide at half its height in the cold, and 0.66 eV at 300 K. The two states' parabolas cross 1.3 eV up, which is the classical barrier to capture without light. Any error in HSE06's gap passes into these energies.", "At a charge of 0 the electron is loosely trapped. In our tests such ones came out up to 1.1 eV deeper than in HSE06, so that charge's energy and levels aren't settled.", "These numbers aren't settled, and are only for information. With the Fermi level at the valence-band top, the formation energy came out at 2.53 eV at a charge of 0. A localised carrier's energy is from an orbital of the distorted cell without it, and moves with its band edge from r²SCAN to HSE06. Counted from the valence-band top, the runs put the level (+1/0) at 3.89 eV.", "O₂ is taken as no richer than at 1000 K and 1 bar, and all else is at 0 K. With the Fermi level less than 1.36 eV above the valence-band top its energy is below zero, so it would form until it had pushed the Fermi level back.", "The remaining notes are on the crystal's structure and ground state.", "The ground state's band edges weren't searched for again with spin–orbit coupling, so its gap with that may be too wide.", "Without spin–orbit coupling, a wide gap in r²SCAN of an oxide of Bi is typically within about 10% of the measured edge of absorption."], "on_the_method": {"known_error": "Twenty donors' levels were 0.15 eV from measured ones on average, but the seven deeper than 0.1 eV were 0.4 off and the worst 1.4; formation energies were 0.5 eV off for Schottky and Frenkel pairs, nearly all in halides, and a like calculation of neutral oxygen vacancies was 0.8 eV off."}}, "run_times": {"this_property": ["Our DFT code, r²SCAN single point (80 atoms, 3×3×3 k-mesh): 11 s on 16 vCPUs (AMD EPYC).", "Our DFT code, HSE06 single point with band energies (80 atoms, 2×2×2 k-mesh, bands at 2 k-points): 6.7 min on 32 vCPUs (Intel Xeon).", "Our DFT code, r²SCAN single point with band energies (80 atoms, 3×3×3 k-mesh, bands at 4 k-points): 14 s on 16 vCPUs (AMD EPYC).", "Our DFT code, r²SCAN DFPT Γ-point phonons, permittivity and Born charges with their ground state (80 atoms, 3×3×3 k-mesh, further k-points of its own for the field's response): 8.0 min on 16 vCPUs (AMD EPYC).", "pydefect, finite-size charge corrections, 18 runs: 2 to 3 s each on 4 vCPUs (AMD EPYC), summing to 43 s.", "Its runs, timed or not, include those on the perfect crystal, and any on an element, but not those behind its hull of competing phases."]}}